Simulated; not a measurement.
{"formula": "FeP2O6", "space_group": "C2/c", "property": "band gap and magnetic moments under pressure", "method": {"name": "r²SCAN+U (U = 2.5 eV on Fe), from cells of slightly less and more volume with the shape and atoms relaxed, at 0 K", "program": "dft", "known_error": "In our tests of r²SCAN on nine mostly stiff crystals without moments, the gap's dE/d ln V was on average 1.0 eV from the measured one and its dE/dP 7 meV per GPa, though a soft crystal's error per GPa can be many times that, and those tests say nothing of a magnet's slopes."}, "notes": ["The remaining notes are on the crystal's structure and ground state.", "In our tests on oxides, the gap in r²SCAN with a U missed measured ones by 0.5 eV on average, and was about as often too wide as too narrow.", "r²SCAN+U can choose the wrong magnetic order, or give one to a crystal that really has none."], "caution": "Some of these results are doubtful; see the notes after them.", "values": {"gap_slope_with_pressure_meV_per_GPa": -17.9, "gap_slope_with_log_volume_eV": 1.12, "least_direct_gap_slope_with_log_volume_eV": 1.13, "log_moment_slope_with_log_volume": 0.01, "hydrostatic_bulk_modulus_GPa": 62.8}, "structure": {"cell": {"a": 11.972, "b": 8.397, "c": 9.97, "beta": 118.84}, "sites": [["Fe", "4c", 0.25, 0.25, 0], ["Fe", "4e", 0, 0.5501, 0.25], ["P", "8f", 0.0108, 0.2352, 0.4779], ["P", "8f", 0.1942, 0.0056, 0.6974], ["O", "8f", 0.0371, 0.3744, 0.4083], ["O", "8f", 0.0452, 0.2591, 0.9166], ["O", "8f", 0.0777, 0.113, 0.1548], ["O", "8f", 0.1401, 0.1362, 0.5644], ["O", "8f", 0.2029, 0.4197, 0.8187], ["O", "8f", 0.2273, 0.077, 0.8471]], "relaxed_in": "r²SCAN+U (U = 2.5 eV on Fe)", "starting_structure": "a measured one from the Crystallography Open Database"}, "ground_state": {"method": "r²SCAN+U", "program": "dft", "energy_above_hull_meV_per_atom": 0, "band_gap_eV": 3.28, "magnetic_order": "antiferromagnetic"}, "notes_on_the_results": {"notes": ["With 2% less and more volume (steps of 0.02 in ln V), and the shape and atoms relaxed, in the same magnetic order, the pressure changes by +1.30 and −1.22 GPa, which is a bulk modulus of 62.8 GPa. Each 1% of volume changes a by 0.56%, b by 0.16% and c by 0.35%, and the angles too.", "The r²SCAN+U gap changes by −23 meV when squeezed and by +22 meV when stretched, so dE/d ln V is 1.12 eV and dE/dP is −17.9 meV per GPa.", "The gap stays direct, so the least direct gap has nearly the same slope.", "The integral of the spin density's size, which is 0.44 μB per atom, changes by −0.01% when squeezed and by +0.01% when stretched, so d ln m/d ln V is 0.01.", "Its elastic constants didn't settle whether the structure is mechanically stable, and these results are for it with its symmetry kept."]}, "run_times": {"this_property": ["r²SCAN+U relaxation in a fixed cell, 9 runs (72 atoms, 60 k-points, spin-polarised): from 4.0 min (5 steps) to 7.8 min (7 steps) on 16 vCPUs, summing to 53 min.", "r²SCAN+U single point with band energies, 3 runs (72 atoms, 60 k-points, spin-polarised): from 88 s (bands at 23 k-points) to 2.6 min (bands at 32 k-points) on 16 vCPUs (AMD EPYC), summing to 5.8 min.", "Together these used 16 vCPU-hours."]}}